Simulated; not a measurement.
{"formula": "Ag2CuHF6", "space_group": "Pmn2_1", "property": "magnetic ground state among collinear orders", "method": {"name": "r²SCAN+U (U = 3 eV on Cu)", "program": "dft", "known_error": "It can choose the wrong order, or give one to a crystal that really has none, and on three antiferromagnets of divalent Cu in our tests, r²SCAN with a U made the strongest coupling 1.3 to 1.9 times the measured one. Its competing phases and elements may have used any of our builds. Put on one zero, their energies agreed within 0.13 meV per atom in nine of ten, but about one magnetic run in fifty ended in another state."}, "notes": ["The moments are spins alone, and a site's is that within a sphere whose radius is about 0.4 of its atom's shortest bond.", "A label such as F2 counts that element's sites, in the structure's order.", "Where Cu is beyond divalent, the gap and the moments can be false: r²SCAN with a U gave both to LaCuO₃, whose films are paramagnetic metals (Wang et al., arXiv:2504.07369, 2025)."], "caution": "Some of these results are doubtful; see the notes after them.", "structure": {"cell": {"a": 9.4, "b": 6.033, "c": 4.592}, "sites": [["Ag", "4b", 0.1985, 0.231, 0], ["Cu", "2a", 0, 0.7156, 0.0299], ["H", "2a", 0, 0.1749, 0.519], ["F", "2a", 0, 0.0806, 0.3389], ["F", "2a", 0, 0.3053, 0.763], ["F", "4b", 0.1421, 0.5592, 0.2293], ["F", "4b", 0.146, 0.8767, 0.8351]], "relaxed_in": "r²SCAN+U (U = 3 eV on Cu)", "starting_structure": "a calculated one from the Alexandria database"}, "values": {"magnetic_order": "ferrimagnetic", "kind_of_order_is_decided_in_this_method": true, "net_moment_μB_per_formula_unit": 0.0, "site_moments_μB": {"Ag": -0.31, "Cu": 0.75, "F2": -0.1}, "list_of_orders": [{"order": "the ground state's order (spins opposed in all of the Ag–Cu pairs at 3.63 Å, none of the Ag–Ag pairs at 3.96 Å and none at 5.75 Å)", "energy_meV_per_magnetic_atom": 0}, {"order": "spins opposed in 3/4 of the Ag–Cu pairs at 3.63 Å, half of the Ag–Ag pairs at 3.96 Å and none at 5.75 Å", "energy_meV_per_magnetic_atom": 3.9}, {"order": "spins opposed in half of the Ag–Cu pairs at 3.63 Å, all of the Ag–Ag pairs at 3.96 Å and none at 5.75 Å", "energy_meV_per_magnetic_atom": 9.3}]}, "ground_state": {"method": "r²SCAN+U", "program": "dft", "energy_above_hull_meV_per_atom": 48}, "notes_on_the_results": {"notes": ["By their coarse meshes of k-points, the list's energies can be several meV off.", "The crystal's relaxation began in space group P2_1/c with 20 atoms in the primitive cell, and didn't keep that symmetry.", "This is the lowest state found from 25 collinear starts. The list's distances and energies, per Cu, are from rougher runs with fewer k-points, on the structure to which parallel spins first relaxed. Some spins of a parallel start turned over by themselves, so there is no relaxed parallel state to compare with. The list leaves out further states, from +11.2 up.", "The state that parallel spins led to gains 48 meV per Cu by a distortion that changes the crystal's symmetry, to which an opposed order led.", "The electrons with a U may settle in several states, and this is the lowest that a search found in this cell.", "The crystal has moments on Ag, which has no U, and in our tests on such compounds so narrow a gap in r²SCAN+U was typically a seventh of HSE06's."]}}